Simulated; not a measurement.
{"formula": "Fe3Al", "space_group": "Pm-3m", "property": "magnetic moments under pressure", "method": {"name": "r²SCAN, from cells of slightly less and more volume with the shape and atoms relaxed, at 0 K", "program": "dft", "known_error": "In our tests of r²SCAN on three strongly magnetic metals, the net moment's fall with pressure was within 12% of the measured one in two of them, but three times too small in YFe₂, and in 29 crystals whose d ln m/d ln V was 1 or more, another meta-GGA found no magnetic order in half, and typically differed by a factor of two in the rest."}, "notes": ["The remaining notes are on the crystal's structure and ground state.", "r²SCAN puts the magnetic metals Cr, Fe and Co too low in energy beside many of their compounds, so one that has been made can seem unstable, most of all where that element is among its competing phases.", "r²SCAN can give a metal moments that are too large, or that the real one lacks, and can choose the wrong order."], "caution": "Some of these results are doubtful; see the notes after them.", "structure": {"cell": {"a": 3.643}, "sites": [["Fe", "3c", 0, 0.5, 0.5], ["Al", "1a", 0, 0, 0]], "relaxed_in": "r²SCAN", "starting_structure": "a calculated one from the Open Quantum Materials Database"}, "values": {"log_moment_slope_with_log_volume": 0.56, "hydrostatic_bulk_modulus_GPa": 171}, "measured": ["Measured on Fe3Al (Fm-3m): bulk modulus 136 GPa (298 K, isothermal).", "Measured on Fe3Al (Fm-3m): bulk modulus 144 GPa (single crystal, single-crystal elastic constants)."], "ground_state": {"method": "r²SCAN", "program": "dft", "energy_above_hull_meV_per_atom": 12, "magnetic_order": "ferromagnetic"}, "notes_on_the_results": {"notes": ["With 2% less and more volume (steps of 0.02 in ln V), and the shape and atoms relaxed, in the same magnetic order, the pressure changes by +3.60 and −3.24 GPa, which is a bulk modulus of 171 GPa.", "The integral of the spin density's size, which is 2.08 μB per atom, changes by −1.08% when squeezed and by +1.15% when stretched, so d ln m/d ln V is 0.56. The net moment changes by −0.041 and +0.048 μB per formula unit.", "Its elastic constants didn't settle whether the structure is mechanically stable, and these results are for it with its symmetry kept.", "The remaining notes are on the crystal's structure and ground state.", "The crystal lies 12 meV per atom above another structure of this formula, one from our own calculations in space group R-3m."]}, "run_times": {"this_property": ["r²SCAN relaxation in a fixed cell, 3 runs (4 atoms, 4,394 k-points, spin-polarised, 1 step): 6 to 8 s each on 16 vCPUs (AMD EPYC), summing to 21 s."]}}